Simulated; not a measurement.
{"formula": "La2Fe2Si2C", "space_group": "C2/m", "property": "altermagnetism and spin splitting", "method": {"name": "r²SCAN", "program": "dft", "known_error": "Its classing of a given order agreed with a second analysis for all 137 antiferromagnets in our tests, so it is as sure as the calculated order and structure."}, "notes": ["In the calculated order, spins are opposed in half of the Fe–Fe pairs at 3.11 Å and in all at 3.62 Å. The real crystal's pattern can be another.", "The remaining notes are on the crystal's structure and ground state.", "r²SCAN can give a metal moments that are too large, or that the real one lacks, and can choose the wrong order."], "caution": "The crystal's structure or ground state is in some doubt; see the notes after the results.", "values": {"is_altermagnet": false, "largest_spin_moment_within_a_sphere_μB": 1.68}, "structure": {"cell": {"a": 11.236, "b": 4.085, "c": 7.198, "beta": 128.99}, "sites": [["La", "4i", 0.4443, 0, 0.7014], ["Fe", "4i", 0.19, 0, 0.0863], ["Si", "4i", 0.1864, 0, 0.7555], ["C", "2a", 0, 0, 0]], "relaxed_in": "r²SCAN", "starting_structure": "a calculated one from the Materials Project"}, "ground_state": {"method": "r²SCAN", "program": "dft", "energy_above_hull_meV_per_atom": 0, "magnetic_order": "antiferromagnetic"}, "notes_on_the_results": {"notes": ["It isn't an altermagnet, since a translation takes one spin's atoms to the other's, which makes the two spins' bands the same at every k-point. None of the orders that were searched is one.", "The remaining notes are on the crystal's structure and ground state.", "In its magnetic order, a distortion strains the crystal by up to 0.6% and shifts atoms by up to 0.04 Å, which is averaged out in the structure that is given."]}}